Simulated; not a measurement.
{"material": "amorphous Ge₃₇Sb₁₄Te₄₉", "family": "selector and phase-change alloys", "design": {"base": "Te", "second": "Sb", "second_percent": 14, "third": "Ge", "third_percent": 37, "fourth": null, "fourth_percent": 0}, "nominal_atomic_percent": {"Ge": 37.0, "Sb": 14.0, "Te": 49.0}, "method": "One cell of this glass, which learned potentials quenched from the melt and DFT then relaxed. One cell's values scatter about the glass's. The melts were cooled under a load, which was chosen to bring six trial glasses near their measured densities. So fast a quench leaves more disorder than a real glass has, and the composition may really crystallise or unmix. VASP then calculated the cells in r²SCAN+rVV10 at one k-point, without spin. A cell counts as relaxed if no force is over 0.15 eV/Å. A learned potential proposes how the ions follow a strain or a field, and directions in which it slides are pinned. That can leave one cell's modulus a fifth too high. The moduli are Voigt's averages, an upper bound. Neighbours are counted within 0.4 Å of the sum of their covalent radii but not across four-membered rings, and their means are over the atoms. The mean bond length averages each kind of bond's median. The formation energy is from the elements' crystals and molecules, whose runs had their own cutoff and k-meshes, with no correction. The electrons' responses are plain r²SCAN's. The spectrum is of independent electrons on a finer mesh, with the empty bands raised by HSE06's shift. Tauc's line is fitted where α is 100,000 to 400,000 per cm. The index is at 1550 nm, from that spectrum alone. The index leaves out the defects' absorption, below the Tauc gap or under 0.25 eV in r²SCAN. A nearly gapless cell's index can be a fifth from the others'.", "check_against_measurements": {"summary": "Against measurements on chalcogenide films and glasses, this method's mean error, and its root-mean-square error in a change, were: density 3% low and 4% (32 cases, and 1 with no value); Young's modulus 14% low and 20% (32 cases); index 7% high and 11% (18 cases); dielectric constant κ 4% high and 24% (8 cases, and 2 with no value); Tauc gap 22% low and 29% (27 cases). Over amorphous materials of all sorts, they were 1% high and 2% for 50 bond lengths, and 1% high and 13% for 53 coordination numbers. Between like materials the Tauc gap did no better than predicting no change. There were too few cases to judge dielectric constant κ. No formation energy or thermal conductivity was compared.", "properties": {"density": {"bar": "met", "least_change_taken_as_resolved": "10%"}, "Young's modulus": {"bar": "missed, with an error in a change of 20%, against a bar of 13% and 44% for predicting no change", "least_change_taken_as_resolved": "22%"}, "refractive index": {"bar": "missed, with an error in a change of 11%, against a bar of 3.5% and 22% for predicting no change", "least_change_taken_as_resolved": "13%"}, "mean bond length": {"bar": "missed, with an error in a change of 2.7% among films, against a bar of 2% and 22% for predicting no change", "least_change_taken_as_resolved": "4%"}, "mean coordination number": {"bar": "missed, with an error in a change of 13% (15% among films), against a bar of 10% and 69% for predicting no change", "least_change_taken_as_resolved": "17%"}}, "failed": {"Tauc gap, between like materials": "an error in a change of 29%, against a bar of 9% and 24% for predicting no change"}}, "atoms_in_the_cell": {"Ge": 37, "Sb": 14, "Te": 49}, "density_g_per_cm3": 5.678, "youngs_modulus_gpa": 28.675, "mean_coordination": 2.92, "mean_bond_length_angstrom": 2.739, "formation_energy_ev_per_atom": 0.044, "refractive_index": 5.15, "tauc_gap_ev": 0.398, "bulk_modulus_gpa": 21.857, "shear_modulus_gpa": 11.19, "hse06_gap_between_levels_at_gamma_ev": 0.634, "failures": ["It gave no response to a field. The electrons didn't reach self-consistency."], "structure_from_the_learned_potential": {"cubic_cell_side_angstrom": 14.614, "positions_angstrom": {"Ge": [[0.022, 4.939, 6.402], [3.835, 2.842, 14.519], [7.754, 9.972, 4.283], [4.838, 10.09, 14.091], [5.229, 5.063, 3.001], [7.444, 1.087, 6.848], [1.443, 4.23, 8.326], [7.369, 7.712, 3.356], [13.378, 12.16, 1.983], [12.612, 3.235, 1.527], [1.855, 9.528, 2.712], [6.647, 6.278, 14.231], [10.215, 10.259, 3.994], [3.113, 4.505, 4.327], [7.748, 2.643, 10.537], [1.539, 11.752, 6.234], [3.713, 3.182, 8.156], [9.259, 10.672, 7.725], [4.629, 6.59, 10.154], [13.054, 11.587, 9.492], [2.457, 14.167, 9.702], [12.616, 10.566, 13.057], [11.795, 7.642, 6.353], [11.611, 1.033, 1.929], [10.101, 13.961, 4.616], [3.174, 10.432, 10.308], [10.212, 1.715, 13.212], [4.763, 12.331, 3.031], [10.673, 8.208, 10.502], [1.668, 1.154, 5.883], [5.329, 5.017, 8.371], [4.621, 6.391, 12.67], [0.835, 0.548, 8.167], [9.137, 9.896, 14.094], [0.236, 3.57, 0.456], [8.005, 14.23, 1.059], [10.627, 10.678, 9.901]], "Sb": [[8.233, 6.954, 10.238], [0.356, 7.319, 5.228], [13.387, 7.227, 0.996], [13.174, 7.318, 9.794], [12.076, 8.371, 3.752], [6.802, 11.14, 6.529], [9.244, 4.612, 2.043], [1.351, 12.84, 11.86], [10.421, 14.405, 9.052], [0.555, 5.905, 13.685], [2.569, 8.225, 6.926], [7.143, 10.918, 10.592], [1.558, 14.278, 14.402], [4.374, 0.326, 13.873]], "Te": [[14.419, 2.791, 4.904], [3.577, 12.337, 8.224], [2.966, 8.384, 13.063], [12.176, 5.206, 7.394], [6.947, 10.968, 2.015], [10.689, 11.694, 1.872], [11.034, 11.731, 6.053], [13.78, 13.44, 7.289], [1.969, 6.385, 9.744], [4.825, 11.952, 11.96], [11.71, 4.659, 3.519], [10.235, 1.292, 6.625], [7.589, 14.306, 9.195], [2.2, 2.724, 2.007], [5.06, 7.555, 2.086], [13.305, 5.051, 11.82], [1.052, 6.429, 2.603], [4.131, 2.265, 5.701], [7.165, 13.543, 5.13], [4.658, 6.387, 6.191], [11.637, 14.386, 14.276], [9.316, 7.638, 1.595], [7.481, 5.251, 4.497], [4.311, 1.4, 9.978], [6.145, 3.809, 0.824], [8.27, 4.955, 12.24], [3.566, 10.054, 4.921], [14.411, 9.738, 0.316], [9.123, 1.564, 2.735], [14.143, 10.565, 4.072], [5.123, 8.913, 9.039], [3.078, 4.261, 12.461], [11.121, 8.259, 13.129], [5.419, 0.215, 1.919], [9.507, 12.011, 11.925], [12.879, 14.385, 3.785], [14.427, 2.557, 9.464], [7.818, 4.237, 8.204], [10.529, 2.293, 10.575], [3.037, 11.54, 1.043], [9.278, 8.084, 7.101], [11.016, 4.103, 14.265], [7.229, 8.712, 12.414], [13.337, 13.646, 11.25], [0.308, 1.884, 13.118], [13.482, 9.235, 7.559], [2.023, 13.697, 4.373], [14.299, 9.663, 11.132], [7.702, 1.083, 13.368]]}}, "structure_relaxed_by_dft": {"cubic_cell_side_angstrom": 14.601, "positions_angstrom": {"Ge": [[14.546, 4.92, 6.514], [4.028, 2.725, 14.416], [7.782, 10.033, 4.275], [5.069, 10.285, 13.902], [5.365, 4.968, 2.932], [7.292, 1.097, 6.933], [1.429, 4.256, 8.392], [7.424, 7.692, 3.451], [13.42, 12.272, 1.972], [12.812, 3.361, 1.576], [1.785, 9.625, 2.662], [6.844, 6.275, 14.158], [10.261, 10.28, 3.913], [3.128, 4.557, 4.158], [7.546, 2.725, 10.701], [1.239, 11.736, 6.167], [3.693, 3.234, 8.116], [9.252, 10.656, 7.712], [4.711, 6.662, 10.16], [13.364, 11.318, 9.374], [2.392, 14.196, 9.729], [12.646, 10.544, 12.838], [11.443, 7.315, 6.287], [11.777, 1.116, 1.878], [10.062, 14.021, 4.602], [3.181, 10.484, 10.292], [9.566, 1.563, 13.685], [4.635, 12.305, 3.088], [10.694, 8.115, 10.443], [1.687, 1.161, 5.91], [5.32, 5.071, 8.337], [4.755, 6.423, 12.686], [0.795, 0.609, 8.184], [9.223, 10.042, 13.93], [0.394, 3.824, 0.486], [7.78, 13.933, 1.486], [10.823, 10.555, 9.785]], "Sb": [[8.248, 6.924, 10.172], [0.191, 7.305, 5.279], [13.431, 7.501, 0.84], [13.152, 7.105, 9.704], [11.819, 8.096, 3.631], [6.773, 11.146, 6.526], [9.494, 4.631, 1.946], [1.405, 12.884, 11.98], [10.269, 14.417, 9.115], [0.565, 6.125, 13.542], [2.497, 8.155, 7.005], [7.25, 10.914, 10.41], [1.23, 14.422, 14.47], [4.154, 14.547, 14.197]], "Te": [[14.395, 2.785, 4.979], [3.376, 12.325, 8.172], [3.182, 8.5, 13.126], [12.038, 4.962, 7.573], [6.751, 10.877, 1.997], [10.7, 11.739, 1.772], [11.009, 11.734, 6.001], [13.739, 13.479, 7.298], [1.993, 6.41, 9.798], [4.987, 12.064, 11.752], [11.765, 4.631, 3.648], [10.087, 1.347, 6.672], [7.46, 14.184, 9.22], [2.372, 2.827, 1.96], [5.192, 7.486, 2.069], [13.354, 4.947, 11.777], [1.213, 6.803, 2.471], [4.104, 2.354, 5.629], [6.997, 13.56, 5.133], [4.692, 6.472, 6.159], [11.679, 14.476, 14.212], [9.433, 7.716, 1.719], [7.498, 5.264, 4.539], [4.331, 1.4, 9.854], [6.343, 3.783, 0.677], [8.433, 4.947, 12.232], [3.474, 9.958, 4.903], [14.458, 10.07, 0.21], [9.236, 1.664, 2.519], [14.08, 10.526, 3.961], [5.073, 8.989, 8.945], [3.229, 4.295, 12.459], [11.03, 8.156, 13.088], [5.244, 0.32, 2.204], [9.623, 11.974, 11.773], [12.806, 14.438, 3.89], [14.312, 2.6, 9.498], [7.782, 4.135, 8.289], [10.228, 2.085, 10.862], [3.196, 11.741, 0.775], [8.974, 8.071, 7.056], [11.288, 4.394, 14.345], [7.291, 8.766, 12.336], [13.331, 13.255, 11.364], [0.348, 2.12, 13.087], [13.203, 8.995, 7.349], [2.012, 13.685, 4.404], [14.406, 9.318, 11.141], [7.512, 14.386, 13.443]]}}, "run_times": ["melt and quench on a learned NEP in LAMMPS, and an anneal on PET-MAD-S 1.6, 6 runs (100 atoms): 1,048 to 1,303 s each on 4 vCPUs (AMD EPYC).", "r²SCAN+rVV10 relaxation in VASP, 6 runs (100 atoms): 681 to 1,806 s each on 16 vCPUs (AMD EPYC, Intel Xeon).", "r²SCAN response to a field in VASP, with no result, 3 runs: 138 to 4,978 s each on 16 vCPUs (AMD EPYC).", "r²SCAN+rVV10 elastic constants in VASP, 6 runs (100 atoms): 1,030 to 5,155 s each on 16 vCPUs (AMD EPYC).", "HSE06 levels in VASP, 4 runs (100 atoms): 179 to 328 s each on 16 vCPUs (AMD EPYC, Intel Xeon).", "r²SCAN optical spectrum in VASP, 4 runs (100 atoms): 511 to 1,042 s each on 16 vCPUs (AMD EPYC, Intel Xeon).", "r²SCAN response to a field in VASP (100 atoms): 3,881 s on 16 vCPUs (AMD EPYC).", "r²SCAN+rVV10 force constants in VASP (100 atoms): 538 s on 16 vCPUs (Intel Xeon)."]}